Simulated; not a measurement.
{"formula": "Ba4SiBr4", "space_group": "C2/m", "property": "orbital make-up of the electronic states", "method": {"name": "r²SCAN+rVV10, with Löwdin's projections of the states", "program": "our DFT code", "known_error": "In our tests on 61 crystals, our DFT code and VASP agreed within 0.05 eV on a centre and 1 point on a share nine times in ten, but another choice of orbitals often changes a share by 10 to 60% of itself, and typically moves a centre by 0.1 eV, or by 0.3 for an early metal's d and 0.7 for a metal's p."}, "notes": ["Our DFT code projects the states on free atoms' orbitals, made orthogonal by Löwdin's method, and our own script averages over energy, so counts and shares are approximate.", "A shell's centre is the mean energy of the middle 80% of its filled states, over all its element's atoms, and its marks are the means around their 10% and 90% points. Its count includes its share of the bonds, so a formally empty shell has one too.", "Energies are from the valence-band top, and states are counted down to −17 eV. A shell may have gaps between its marks, so its centre is a mean and needn't be a level. Weight in a distant band can pull a mark far out, and the centre too.", "The shares of the highest filled and the lowest empty state are means over any states that are degenerate with them. Those within 0.3 eV can differ, since a flatter band nearby can outweigh that state.", "The rest of the states lies in shells that aren't named, such as most elements' outer s, or in no orbital, as between the atoms. Most metals' empty p shells aren't projected on, so their neighbours' counts and shares take in part of that weight.", "The empty d shell of Ba is projected on for the shares, and not for the counts.", "The d shell of Ba is wide enough to take in part of the neighbours' states, so its weight in the filled states can be too high.", "These states are calculated without spin–orbit coupling, which would split Ba 5p and Br 4p."], "caution": "The crystal's structure or ground state is in some doubt; see the notes after the results.", "structure": {"cell": {"a": 16.395, "b": 4.943, "c": 8.914, "beta": 108.83}, "sites": [["Ba", "4i", 0.1664, 0, 0.296], ["Ba", "4i", 0.4172, 0, 0.1543], ["Si", "2a", 0, 0, 0], ["Br", "4i", 0.2362, 0, 0.8222], ["Br", "4i", 0.3891, 0, 0.5213]], "relaxed_in": "r²SCAN+rVV10", "starting_structure": "a calculated one from the Alexandria database"}, "values": {"filled_shells": {"Ba 5p": {"electrons_per_atom": 5.9, "centre_eV": -14.09, "lower_mark_eV": -14.3, "upper_mark_eV": -13.8}, "Si 3p": {"electrons_per_atom": 4.5, "centre_eV": -0.37, "lower_mark_eV": -1.3, "upper_mark_eV": -0.1}, "Br 4p": {"electrons_per_atom": 5.8, "centre_eV": -4.86, "lower_mark_eV": -5.5, "upper_mark_eV": -4.2}}, "shares_within_0.3_eV_of_the_valence_band_top_percent": {"Si 3p": 55, "Ba 5d": 36, "Br 4p": 1, "the rest": 7}, "shares_within_0.3_eV_of_the_conduction_band_bottom_percent": {"Ba 5d": 91, "Br 4p": 2, "Si 3p": 1, "the rest": 6}, "shares_of_the_highest_filled_state_percent": {"Si 3p": 56, "Ba 5d": 42, "Br 4p": 1, "the rest": 2}, "shares_of_the_lowest_empty_state_percent": {"Ba 5d": 95, "Br 4p": 1, "the rest": 4}}, "ground_state": {"method": "r²SCAN+rVV10", "program": "our DFT code", "energy_above_hull_meV_per_atom": 11, "magnetic_order": "none"}, "notes_on_the_results": {"notes": ["The highest energy at which Ba 5p holds most of the states is −13.78 eV, and the next band begins 7.80 eV above that.", "The remaining notes are on the crystal's structure and ground state.", "The crystal's relaxation moved far from the starting structure.", "At its size, the gap in r²SCAN+rVV10 is typically 20 to 40% too narrow, by our tests, and can be under half the real one."]}, "run_times": {"this_property": ["Our DFT code, r²SCAN+rVV10 single point with density of states, 2 runs (9 atoms, 144 k-points, 1,008-point k-mesh for the density of states): 42 to 93 s each on 16 vCPUs (Intel Xeon).", "Of these, the runs added for the analysis of the shells (methods run: r²SCAN+rVV10) used 25 vCPU-minutes.", "Of these, the runs added for the analysis of the band edges (methods run: r²SCAN+rVV10) used 11 vCPU-minutes.", "A calculation may also rest on runs that weren't added for it."]}}